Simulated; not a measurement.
{"formula": "Th2Mn2Si2C", "space_group": "C2/m", "property": "magnetic ground state among collinear orders", "method": {"name": "r²SCAN", "program": "dft", "known_error": "On metals of V to Ni other than oxides and halides in our tests, it told rightly whether a magnet has a net moment or is an antiferromagnet in 82 of 96, made strong magnets' net moments 14% too large on average, and gave moments to 13 of 22 that have no magnetic order. Its competing phases and elements may have used any of our builds. Put on one zero, their energies agreed within 0.13 meV per atom in nine of ten, but about one magnetic run in fifty ended in another state."}, "notes": ["The moments are spins alone, and a site's is that within a sphere whose radius is about 0.4 of its atom's shortest bond.", "The values with spin–orbit coupling rest on a further run, with no atom moved and the spins started along c. All the others leave it out.", "Plain r²SCAN's moments in the antiferromagnetic metals that we tested were about right where the measured ones are large, but 1 to 2 μB too high where those are about 2 μB or less. Plain r²SCAN also gives moments, small or large, to many metals that have no magnetic order."], "caution": "Some of these results are doubtful; see the notes after them.", "values": {"magnetic_order": "antiferromagnetic", "kind_of_order_is_decided_in_this_method": true, "net_moment_μB_per_formula_unit": 0.0, "site_moments_μB": {"Th": [0.03, -0.03], "Mn": [2.65, -2.65]}, "with_spin_orbit": {"sizes_of_spin_moments_μB": {"Mn": 2.64}}, "without_it_on_the_same_k_points": {"sizes_of_spin_moments_μB": {"Mn": 2.64}}, "list_of_orders": [{"order": "the ground state's order (spins opposed in all of the Mn–Mn pairs at 2.93 Å, all at 3.82 Å, none at 5.52 Å and all at 5.55 Å)", "energy_meV_per_magnetic_atom": -176}, {"order": "spins opposed in all of the Mn–Mn pairs at 2.93 Å, all at 3.82 Å, all at 5.52 Å and all at 5.55 Å", "energy_meV_per_magnetic_atom": -174}, {"order": "spins opposed in none of the Mn–Mn pairs at 2.93 Å, all at 3.82 Å, all at 5.52 Å and all at 5.55 Å", "energy_meV_per_magnetic_atom": -146}, {"order": "spins opposed in all of the Mn–Mn pairs at 2.93 Å, none at 3.82 Å, all at 5.52 Å and none at 5.55 Å", "energy_meV_per_magnetic_atom": -50}, {"order": "parallel spins", "energy_meV_per_magnetic_atom": 0}]}, "structure": {"cell": {"a": 11.485, "b": 4.023, "c": 7.161, "beta": 130.22}, "sites": [["Th", "4i", 0.4371, 0, 0.1673], ["Mn", "4i", 0.1992, 0, 0.3175], ["Si", "4i", 0.1495, 0, 0.6083], ["C", "2a", 0, 0, 0]], "relaxed_in": "r²SCAN", "starting_structure": "a calculated one from the Open Quantum Materials Database"}, "ground_state": {"method": "r²SCAN", "program": "dft", "energy_above_hull_meV_per_atom": 0}, "notes_on_the_results": {"notes": ["By their coarse meshes of k-points, the list's energies can be several meV off.", "Spins are opposed in all of the Mn–Mn pairs at 2.88 Å and in all at 3.84 Å.", "This is the lowest state found from 25 collinear starts. The list's distances and energies, per Mn, are from rougher runs with fewer k-points, on one structure close to the final one. With the two compared states relaxed and with the full k-points, this state lies 161 meV per Mn below parallel spins. The list leaves out further states, from −4.5 up."]}}